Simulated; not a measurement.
{"material": "amorphous Lu₀.₉Si₀.₁O₁.₅₅ on GaN", "family": "amorphous insulators on GaN and silicon carbide", "design": {"channel": "GaN", "host": "Lu", "guest": "Si", "share": 0.1, "nitrogen": 0}, "what": "one periodic stack of amorphous Lu₀.₉Si₀.₁O₁.₅₅ and GaN(0001), with two interfaces", "formula": "Ga120Lu36H18N120O71Si4", "method": "Quenched from the melt with the learned potential PET-MAD, and partly relaxed in r²SCAN with the channel's inner planes held. The barriers use this stack's line-up, HSE06 edges for the channel, and dielectric-dependent PBE0 edges for the vibrating glass. The channel is two mirrored halves, whose backs are capped with hydrogen and face each other across a gap.", "check_against_measurements": {"summary": "Barriers for holes were compared with 18 photoemission values from three groups, mostly of simple oxides on GaN. A change of insulator within one group's values was 0.63 eV off, against 1.03 eV for predicting no change, but among the metal oxides alone it was hardly better than predicting no change. Barriers for electrons failed the same check (1.6 eV off, no better than no change), and oxynitrides, the interface's own dipole and the other properties are unchecked.", "properties": {"barrier for holes": {"bar": "missed, with an error in a change of 0.63 eV, where 0.5 was allowed and predicting no change gives 1.03", "least_change_taken_as_resolved": "0.65 eV"}}, "failed": {"barrier for electrons": "an error in a change of 1.63 eV, against a bar of 0.50 and 1.60 for predicting no change"}}, "known_limit": "Against 12 measured cases on GaN and SiC, ten of this method's conduction edges were within about 0.8 eV, as often high as low. MgO's was about 3 eV too low, and that of an oxide of Al and Ti 1.5 eV too high. So a change in the barrier for electrons between insulators was no better than predicting none.", "caveats": ["By our own rule, a cell is partly crystallised if its cations' strongest Bragg peak is over half a perfect crystal's. Glassy ones have 0.15 to 0.4 of it, and some lie between.", "The hybrid's gaps of these glasses can miss those of real films by about 2 eV either way. Silica's is 9.9 eV against a measured 8.9 (Afanas'ev and Stesmans, 2000), and MgO's barriers on GaN are 2.3 eV for holes and 0.1 for electrons, against a measured 1.2 and 2.8 (Supardan and colleagues, 2019)."], "quench_ps": 13.8, "partly_crystallised": false, "strongest_bragg_peak_of_the_cations": 0.308, "barriers_ev": {"electrons": 1.893, "holes": 0.832}, "r2scan_gap_at_one_k_point_ev": 2.295, "largest_force_left_ev_angstrom": 0.098, "structure_from_learned_potential": {"lattice_angstrom": [[9.567, 5.524, 0.0], [-9.567, 5.524, 0.0], [0.0, 0.0, 45.052]], "sites_fractional": [["Ga", 0.9954, 0.5026, 0.6201], ["Ga", 0.1658, 0.8335, 0.6204], ["Ga", 0.9993, 0.0009, 0.6209], ["Ga", 0.1587, 0.3325, 0.6198], ["Ga", 0.3336, 0.6675, 0.6204], ["Ga", 0.3295, 0.1698, 0.6246], ["Ga", 0.507, 0.5063, 0.6236], ["Ga", 0.6647, 0.8314, 0.6195], ["Ga", 0.496, 0.9997, 0.6217], ["Ga", 0.6644, 0.3338, 0.6279], ["Ga", 0.8346, 0.667, 0.6261], ["Ga", 0.8261, 0.1654, 0.6213], ["N", 0.1665, 0.6669, 0.6072], ["N", 0.3313, 0.0044, 0.6089], ["N", 0.1653, 0.1683, 0.6077], ["N", 0.3348, 0.5001, 0.6092], ["N", 0.499, 0.8361, 0.6071], ["N", 0.4995, 0.3344, 0.6108], ["N", 0.6707, 0.6666, 0.6081], ["N", 0.8319, 0.0021, 0.6077], ["N", 0.6604, 0.1683, 0.6095], ["N", 0.8248, 0.4978, 0.6091], ["N", 0.9982, 0.8316, 0.6088], ["N", 0.9922, 0.3324, 0.6074], ["Ga", 0.1666, 0.6666, 0.5642], ["Ga", 0.3333, 0.0013, 0.5651], ["Ga", 0.1672, 0.1666, 0.5647], ["Ga", 0.3345, 0.5001, 0.565], ["Ga", 0.5001, 0.8342, 0.5642], ["Ga", 0.5006, 0.3333, 0.5665], ["Ga", 0.6677, 0.6657, 0.565], ["Ga", 0.8335, 0.0007, 0.5645], ["Ga", 0.6657, 0.168, 0.5655], ["Ga", 0.8305, 0.4993, 0.5658], ["Ga", 0.9987, 0.8319, 0.5652], ["Ga", 0.9987, 0.3331, 0.5643], ["N", 0.0, 0.5, 0.5509], ["N", 0.1667, 0.8333, 0.5509], ["N", 0.0, 0.0, 0.5509], ["N", 0.1667, 0.3333, 0.5509], ["N", 0.3333, 0.6667, 0.5509], ["N", 0.3333, 0.1667, 0.5509], ["N", 0.5, 0.5, 0.5509], ["N", 0.6667, 0.8333, 0.5509], ["N", 0.5, 0.0, 0.5509], ["N", 0.6667, 0.3333, 0.5509], ["N", 0.8333, 0.6667, 0.5509], ["N", 0.8333, 0.1667, 0.5509], ["Ga", 0.0, 0.5, 0.5075], ["Ga", 0.1667, 0.8333, 0.5075], ["Ga", 0.0, 0.0, 0.5075], ["Ga", 0.1667, 0.3333, 0.5075], ["Ga", 0.3333, 0.6667, 0.5075], ["Ga", 0.3333, 0.1667, 0.5075], ["Ga", 0.5, 0.5, 0.5075], ["Ga", 0.6667, 0.8333, 0.5075], ["Ga", 0.5, 0.0, 0.5075], ["Ga", 0.6667, 0.3333, 0.5075], ["Ga", 0.8333, 0.6667, 0.5075], ["Ga", 0.8333, 0.1667, 0.5075], ["N", 0.1667, 0.6667, 0.4933], ["N", 0.3333, 1.0, 0.4933], ["N", 0.1667, 0.1667, 0.4933], ["N", 0.3333, 0.5, 0.4933], ["N", 0.5, 0.8333, 0.4933], ["N", 0.5, 0.3333, 0.4933], ["N", 0.6667, 0.6667, 0.4933], ["N", 0.8333, 1.0, 0.4933], ["N", 0.6667, 0.1667, 0.4933], ["N", 0.8333, 0.5, 0.4933], ["N", 0.0, 0.8333, 0.4933], ["N", 1.0, 0.3333, 0.4933], ["Ga", 0.1667, 0.6667, 0.4498], ["Ga", 0.3333, 1.0, 0.4498], ["Ga", 0.1667, 0.1667, 0.4498], ["Ga", 0.3333, 0.5, 0.4498], ["Ga", 0.5, 0.8333, 0.4498], ["Ga", 0.5, 0.3333, 0.4498], ["Ga", 0.6667, 0.6667, 0.4498], ["Ga", 0.8333, 1.0, 0.4498], ["Ga", 0.6667, 0.1667, 0.4498], ["Ga", 0.8333, 0.5, 0.4498], ["Ga", 0.0, 0.8333, 0.4498], ["Ga", 1.0, 0.3333, 0.4498], ["N", 0.0, 0.5, 0.4356], ["N", 0.1667, 0.8333, 0.4356], ["N", 0.0, 0.0, 0.4356], ["N", 0.1667, 0.3333, 0.4356], ["N", 0.3333, 0.6667, 0.4356], ["N", 0.3333, 0.1667, 0.4356], ["N", 0.5, 0.5, 0.4356], ["N", 0.6667, 0.8333, 0.4356], ["N", 0.5, 0.0, 0.4356], ["N", 0.6667, 0.3333, 0.4356], ["N", 0.8333, 0.6667, 0.4356], ["N", 0.8333, 0.1667, 0.4356], ["Ga", 0.0, 0.5, 0.3922], ["Ga", 0.1667, 0.8333, 0.3922], ["Ga", 0.0, 0.0, 0.3922], ["Ga", 0.1667, 0.3333, 0.3922], ["Ga", 0.3333, 0.6667, 0.3922], ["Ga", 0.3333, 0.1667, 0.3922], ["Ga", 0.5, 0.5, 0.3922], ["Ga", 0.6667, 0.8333, 0.3922], ["Ga", 0.5, 0.0, 0.3922], ["Ga", 0.6667, 0.3333, 0.3922], ["Ga", 0.8333, 0.6667, 0.3922], ["Ga", 0.8333, 0.1667, 0.3922], ["N", 0.1667, 0.6667, 0.378], ["N", 0.3333, 1.0, 0.378], ["N", 0.1667, 0.1667, 0.378], ["N", 0.3333, 0.5, 0.378], ["N", 0.5, 0.8333, 0.378], ["N", 0.5, 0.3333, 0.378], ["N", 0.6667, 0.6667, 0.378], ["N", 0.8333, 1.0, 0.378], ["N", 0.6667, 0.1667, 0.378], ["N", 0.8333, 0.5, 0.378], ["N", 0.0, 0.8333, 0.378], ["N", 1.0, 0.3333, 0.378], ["H", 0.3333, 1.0, 0.3553], ["H", 0.1667, 0.1667, 0.3553], ["H", 0.3333, 0.5, 0.3553], ["H", 0.5, 0.8333, 0.3553], ["H", 0.6667, 0.6667, 0.3553], ["H", 0.6667, 0.1667, 0.3553], ["H", 0.8333, 0.5, 0.3553], ["H", 0.0, 0.8333, 0.3553], ["H", 1.0, 0.3333, 0.3553], ["Ga", 0.0011, 0.5024, 0.9987], ["Ga", 0.1744, 0.8392, 0.9998], ["Ga", 0.9968, 0.0027, 0.0002], ["Ga", 0.1694, 0.3379, 0.0008], ["Ga", 0.3356, 0.6734, 0.9996], ["Ga", 0.3367, 0.1713, 0.0032], ["Ga", 0.502, 0.5013, 0.9995], ["Ga", 0.6691, 0.8377, 0.0017], ["Ga", 0.5039, 0.0045, 0.0019], ["Ga", 0.6666, 0.335, 0.9994], ["Ga", 0.8331, 0.6661, 0.0015], ["Ga", 0.8344, 0.1699, 0.0004], ["N", 0.1673, 0.6696, 0.0142], ["N", 0.3349, 0.0038, 0.0153], ["N", 0.1651, 0.1673, 0.0142], ["N", 0.3381, 0.5069, 0.0135], ["N", 0.5023, 0.835, 0.015], ["N", 0.5029, 0.3384, 0.0156], ["N", 0.6663, 0.6686, 0.0142], ["N", 0.8344, 0.0032, 0.0155], ["N", 0.6694, 0.1713, 0.0144], ["N", 0.8342, 0.4992, 0.0141], ["N", 0.0042, 0.8379, 0.0128], ["N", 0.0011, 0.3368, 0.0139], ["Ga", 0.1665, 0.6667, 0.0574], ["Ga", 0.3332, 0.9999, 0.0583], ["Ga", 0.166, 0.1666, 0.0578], ["Ga", 0.3346, 0.5014, 0.0573], ["Ga", 0.5, 0.833, 0.058], ["Ga", 0.5013, 0.3347, 0.0583], ["Ga", 0.6661, 0.6665, 0.0577], ["Ga", 0.8337, 0.0006, 0.0583], ["Ga", 0.6674, 0.1677, 0.0577], ["Ga", 0.8336, 0.4991, 0.0575], ["Ga", 0.0012, 0.8343, 0.0572], ["Ga", 1.0, 0.334, 0.0574], ["N", 0.0, 0.5, 0.0719], ["N", 0.1667, 0.8333, 0.0719], ["N", 0.0, 0.0, 0.0719], ["N", 0.1667, 0.3333, 0.0719], ["N", 0.3333, 0.6667, 0.0719], ["N", 0.3333, 0.1667, 0.0719], ["N", 0.5, 0.5, 0.0719], ["N", 0.6667, 0.8333, 0.0719], ["N", 0.5, 0.0, 0.0719], ["N", 0.6667, 0.3333, 0.0719], ["N", 0.8333, 0.6667, 0.0719], ["N", 0.8333, 0.1667, 0.0719], ["Ga", 0.0, 0.5, 0.1153], ["Ga", 0.1667, 0.8333, 0.1153], ["Ga", 0.0, 0.0, 0.1153], ["Ga", 0.1667, 0.3333, 0.1153], ["Ga", 0.3333, 0.6667, 0.1153], ["Ga", 0.3333, 0.1667, 0.1153], ["Ga", 0.5, 0.5, 0.1153], ["Ga", 0.6667, 0.8333, 0.1153], ["Ga", 0.5, 0.0, 0.1153], ["Ga", 0.6667, 0.3333, 0.1153], ["Ga", 0.8333, 0.6667, 0.1153], ["Ga", 0.8333, 0.1667, 0.1153], ["N", 0.1667, 0.6667, 0.1295], ["N", 0.3333, 1.0, 0.1295], ["N", 0.1667, 0.1667, 0.1295], ["N", 0.3333, 0.5, 0.1295], ["N", 0.5, 0.8333, 0.1295], ["N", 0.5, 0.3333, 0.1295], ["N", 0.6667, 0.6667, 0.1295], ["N", 0.8333, 1.0, 0.1295], ["N", 0.6667, 0.1667, 0.1295], ["N", 0.8333, 0.5, 0.1295], ["N", 0.0, 0.8333, 0.1295], ["N", 1.0, 0.3333, 0.1295], ["Ga", 0.1667, 0.6667, 0.1729], ["Ga", 0.3333, 1.0, 0.1729], ["Ga", 0.1667, 0.1667, 0.1729], ["Ga", 0.3333, 0.5, 0.1729], ["Ga", 0.5, 0.8333, 0.1729], ["Ga", 0.5, 0.3333, 0.1729], ["Ga", 0.6667, 0.6667, 0.1729], ["Ga", 0.8333, 1.0, 0.1729], ["Ga", 0.6667, 0.1667, 0.1729], ["Ga", 0.8333, 0.5, 0.1729], ["Ga", 0.0, 0.8333, 0.1729], ["Ga", 1.0, 0.3333, 0.1729], ["N", 0.0, 0.5, 0.1872], ["N", 0.1667, 0.8333, 0.1872], ["N", 0.0, 0.0, 0.1872], ["N", 0.1667, 0.3333, 0.1872], ["N", 0.3333, 0.6667, 0.1872], ["N", 0.3333, 0.1667, 0.1872], ["N", 0.5, 0.5, 0.1872], ["N", 0.6667, 0.8333, 0.1872], ["N", 0.5, 0.0, 0.1872], ["N", 0.6667, 0.3333, 0.1872], ["N", 0.8333, 0.6667, 0.1872], ["N", 0.8333, 0.1667, 0.1872], ["Ga", 0.0, 0.5, 0.2306], ["Ga", 0.1667, 0.8333, 0.2306], ["Ga", 0.0, 0.0, 0.2306], ["Ga", 0.1667, 0.3333, 0.2306], ["Ga", 0.3333, 0.6667, 0.2306], ["Ga", 0.3333, 0.1667, 0.2306], ["Ga", 0.5, 0.5, 0.2306], ["Ga", 0.6667, 0.8333, 0.2306], ["Ga", 0.5, 0.0, 0.2306], ["Ga", 0.6667, 0.3333, 0.2306], ["Ga", 0.8333, 0.6667, 0.2306], ["Ga", 0.8333, 0.1667, 0.2306], ["N", 0.1667, 0.6667, 0.2448], ["N", 0.3333, 1.0, 0.2448], ["N", 0.1667, 0.1667, 0.2448], ["N", 0.3333, 0.5, 0.2448], ["N", 0.5, 0.8333, 0.2448], ["N", 0.5, 0.3333, 0.2448], ["N", 0.6667, 0.6667, 0.2448], ["N", 0.8333, 1.0, 0.2448], ["N", 0.6667, 0.1667, 0.2448], ["N", 0.8333, 0.5, 0.2448], ["N", 0.0, 0.8333, 0.2448], ["N", 1.0, 0.3333, 0.2448], ["H", 0.3333, 1.0, 0.2674], ["H", 0.1667, 0.1667, 0.2674], ["H", 0.3333, 0.5, 0.2674], ["H", 0.5, 0.8333, 0.2674], ["H", 0.6667, 0.6667, 0.2674], ["H", 0.6667, 0.1667, 0.2674], ["H", 0.8333, 0.5, 0.2674], ["H", 0.0, 0.8333, 0.2674], ["H", 1.0, 0.3333, 0.2674], ["O", 0.8498, 0.6583, 0.6668], ["O", 0.4809, 0.9803, 0.9626], ["Lu", 0.9781, 0.347, 0.6843], ["Lu", 0.3499, 0.3873, 0.7495], ["Lu", 0.1353, 0.0459, 0.6949], ["O", 0.8328, 0.1236, 0.7825], ["Lu", 0.3964, 0.3592, 0.8206], ["O", 0.8237, 0.1433, 0.96], ["Lu", 0.5293, 0.6979, 0.8196], ["Lu", 0.1724, 0.1724, 0.9349], ["Lu", 0.8572, 0.9705, 0.8125], ["Lu", 0.814, 0.9876, 0.6832], ["O", 0.1083, 0.6811, 0.8979], ["O", 0.3659, 0.5345, 0.715], ["O", 0.4536, 0.2983, 0.9125], ["O", 0.7136, 0.3747, 0.7813], ["O", 0.6957, 0.7002, 0.721], ["Lu", 0.8993, 0.8214, 0.7441], ["O", 0.9381, 0.012, 0.72], ["O", 0.1554, 0.2562, 0.8194], ["O", 0.0132, 0.5166, 0.9577], ["O", 0.6149, 0.5351, 0.824], ["O", 0.1941, 0.2372, 0.7183], ["O", 0.2842, 0.9297, 0.8587], ["Lu", 0.7034, 0.6924, 0.9319], ["O", 0.1466, 0.0494, 0.8974], ["O", 0.1531, 0.4022, 0.7645], ["O", 0.8589, 0.1229, 0.8449], ["O", 0.9915, 0.9987, 0.6613], ["O", 0.191, 0.8273, 0.6621], ["O", 0.7021, 0.8565, 0.9602], ["O", 0.6306, 0.3215, 0.9592], ["O", 0.834, 0.2479, 0.7235], ["O", 0.9612, 0.432, 0.8055], ["Lu", 0.041, 0.6724, 0.807], ["O", 0.3261, 0.2654, 0.8624], ["O", 0.0927, 0.8668, 0.7211], ["Lu", 0.164, 0.4864, 0.9322], ["O", 0.6547, 0.3202, 0.6699], ["O", 0.5444, 0.3982, 0.7376], ["O", 0.8312, 0.6612, 0.9613], ["O", 0.402, 0.8034, 0.7671], ["O", 0.3559, 0.5158, 0.8429], ["O", 0.9909, 0.5098, 0.6603], ["Lu", 0.2687, 0.8825, 0.7485], ["O", 0.3541, 0.7015, 0.6614], ["Lu", 0.0734, 0.8502, 0.8754], ["Lu", 0.6241, 0.1375, 0.6969], ["O", 0.201, 0.8429, 0.957], ["O", 0.4939, 0.8441, 0.8463], ["Lu", 0.2509, 0.6051, 0.742], ["O", 0.9766, 0.0212, 0.9576], ["O", 0.0078, 0.0083, 0.776], ["O", 0.3069, 0.1809, 0.6654], ["O", 0.5753, 0.0754, 0.7921], ["O", 0.5985, 0.5902, 0.8933], ["O", 0.6798, 0.8257, 0.7845], ["Lu", 0.3152, 0.3692, 0.6819], ["O", 0.721, 0.8225, 0.8464], ["O", 0.8054, 0.1573, 0.6633], ["Lu", 0.6794, 0.99, 0.8716], ["O", 0.7986, 0.9887, 0.9108], ["Lu", 0.9133, 0.4448, 0.7531], ["Lu", 0.0021, 0.1762, 0.7524], ["O", 0.8518, 0.563, 0.7254], ["Lu", 0.5125, 0.2114, 0.7697], ["Lu", 0.5391, 0.7155, 0.6957], ["Lu", 0.1671, 0.4575, 0.8118], ["Lu", 0.7545, 0.6588, 0.8601], ["Lu", 0.022, 0.6628, 0.6937], ["O", 0.6658, 0.8192, 0.6595], ["O", 0.9455, 0.6848, 0.8457], ["Lu", 0.0036, 0.6834, 0.936], ["O", 0.3246, 0.5955, 0.9022], ["O", 0.6158, 0.1413, 0.8581], ["Lu", 0.091, 0.1672, 0.8653], ["O", 0.4705, 0.0739, 0.7331], ["O", 0.0296, 0.9763, 0.8406], ["Si", 0.4983, 0.3293, 0.947], ["O", 0.185, 0.3487, 0.9607], ["O", 0.5175, 0.5217, 0.6658], ["O", 0.4141, 0.1602, 0.8217], ["O", 0.6309, 0.9382, 0.7119], ["Lu", 0.6807, 0.5119, 0.6962], ["O", 0.2143, 0.8995, 0.7929], ["O", 0.3284, 0.6973, 0.9582], ["Lu", 0.3848, 0.4542, 0.8877], ["Lu", 0.1804, 0.0631, 0.8056], ["Si", 0.8236, 0.01, 0.946], ["Lu", 0.4227, 0.1415, 0.8729], ["Lu", 0.2975, 0.7323, 0.8747], ["O", 0.3259, 0.224, 0.7763], ["Lu", 0.3965, 0.9344, 0.8191], ["O", 0.5203, 0.4864, 0.9573], ["O", 0.0677, 0.5067, 0.7152], ["O", 0.4669, 0.9772, 0.6647], ["Si", 0.3314, 0.8266, 0.6744], ["O", 0.8773, 0.7008, 0.7822], ["O", 0.4404, 0.5291, 0.7845], ["Lu", 0.7667, 0.23, 0.8167], ["O", 0.1402, 0.3391, 0.6605], ["O", 0.3939, 0.8853, 0.9107], ["O", 0.153, 0.3107, 0.903], ["O", 0.3502, 0.2043, 0.9624], ["Lu", 0.621, 0.9558, 0.7605], ["O", 0.2962, 0.783, 0.7088], ["O", 0.1048, 0.6549, 0.7614], ["Lu", 0.6712, 0.549, 0.7767], ["O", 0.8824, 0.7417, 0.9039], ["O", 0.2241, 0.6719, 0.8259], ["Si", 0.3562, 0.853, 0.9453]]}, "structure_after_r2scan": {"lattice_angstrom": [[9.567, 5.524, 0.0], [-9.567, 5.524, 0.0], [0.0, 0.0, 45.052]], "sites_fractional": [["Ga", 0.9978, 0.5009, 0.6205], ["Ga", 0.1695, 0.8318, 0.6215], ["Ga", 0.0025, 1.0, 0.6207], ["Ga", 0.1634, 0.3319, 0.6197], ["Ga", 0.3369, 0.6665, 0.6206], ["Ga", 0.3326, 0.1679, 0.6243], ["Ga", 0.5109, 0.5057, 0.6237], ["Ga", 0.668, 0.8305, 0.6199], ["Ga", 0.4996, 0.9987, 0.6222], ["Ga", 0.6669, 0.3318, 0.628], ["Ga", 0.838, 0.6655, 0.6266], ["Ga", 0.83, 0.1653, 0.6215], ["N", 0.1692, 0.6659, 0.6074], ["N", 0.3343, 0.0021, 0.609], ["N", 0.1687, 0.1674, 0.6074], ["N", 0.3386, 0.4999, 0.6089], ["N", 0.5023, 0.8354, 0.6072], ["N", 0.5025, 0.3334, 0.6106], ["N", 0.6743, 0.6661, 0.6082], ["N", 0.8348, 0.0014, 0.6076], ["N", 0.6634, 0.167, 0.6095], ["N", 0.8276, 0.4964, 0.6092], ["N", 0.0021, 0.8303, 0.6091], ["N", 0.9964, 0.3319, 0.6074], ["Ga", 0.1668, 0.6666, 0.5645], ["Ga", 0.3335, 0.0009, 0.5654], ["Ga", 0.1675, 0.1665, 0.5647], ["Ga", 0.3351, 0.5002, 0.5651], ["Ga", 0.5005, 0.8343, 0.5644], ["Ga", 0.5011, 0.3333, 0.5666], ["Ga", 0.6682, 0.6657, 0.5653], ["Ga", 0.8337, 0.0007, 0.5647], ["Ga", 0.666, 0.1678, 0.5657], ["Ga", 0.8307, 0.4993, 0.5661], ["Ga", 0.9992, 0.8315, 0.5655], ["Ga", 0.9991, 0.3331, 0.5645], ["N", 0.0, 0.5, 0.5509], ["N", 0.1667, 0.8333, 0.5509], ["N", 0.0, 0.0, 0.5509], ["N", 0.1667, 0.3333, 0.5509], ["N", 0.3333, 0.6667, 0.5509], ["N", 0.3333, 0.1667, 0.5509], ["N", 0.5, 0.5, 0.5509], ["N", 0.6667, 0.8333, 0.5509], ["N", 0.5, 0.0, 0.5509], ["N", 0.6667, 0.3333, 0.5509], ["N", 0.8333, 0.6667, 0.5509], ["N", 0.8333, 0.1667, 0.5509], ["Ga", 0.0, 0.5, 0.5075], ["Ga", 0.1667, 0.8333, 0.5075], ["Ga", 0.0, 0.0, 0.5075], ["Ga", 0.1667, 0.3333, 0.5075], ["Ga", 0.3333, 0.6667, 0.5075], ["Ga", 0.3333, 0.1667, 0.5075], ["Ga", 0.5, 0.5, 0.5075], ["Ga", 0.6667, 0.8333, 0.5075], ["Ga", 0.5, 0.0, 0.5075], ["Ga", 0.6667, 0.3333, 0.5075], ["Ga", 0.8333, 0.6667, 0.5075], ["Ga", 0.8333, 0.1667, 0.5075], ["N", 0.1667, 0.6667, 0.4933], ["N", 0.3333, 1.0, 0.4933], ["N", 0.1667, 0.1667, 0.4933], ["N", 0.3333, 0.5, 0.4933], ["N", 0.5, 0.8333, 0.4933], ["N", 0.5, 0.3333, 0.4933], ["N", 0.6667, 0.6667, 0.4933], ["N", 0.8333, 1.0, 0.4933], ["N", 0.6667, 0.1667, 0.4933], ["N", 0.8333, 0.5, 0.4933], ["N", 0.0, 0.8333, 0.4933], ["N", 1.0, 0.3333, 0.4933], ["Ga", 0.1667, 0.6667, 0.4498], ["Ga", 0.3333, 1.0, 0.4498], ["Ga", 0.1667, 0.1667, 0.4498], ["Ga", 0.3333, 0.5, 0.4498], ["Ga", 0.5, 0.8333, 0.4498], ["Ga", 0.5, 0.3333, 0.4498], ["Ga", 0.6667, 0.6667, 0.4498], ["Ga", 0.8333, 1.0, 0.4498], ["Ga", 0.6667, 0.1667, 0.4498], ["Ga", 0.8333, 0.5, 0.4498], ["Ga", 0.0, 0.8333, 0.4498], ["Ga", 1.0, 0.3333, 0.4498], ["N", 0.0, 0.5, 0.4356], ["N", 0.1667, 0.8333, 0.4356], ["N", 0.0, 0.0, 0.4356], ["N", 0.1667, 0.3333, 0.4356], ["N", 0.3333, 0.6667, 0.4356], ["N", 0.3333, 0.1667, 0.4356], ["N", 0.5, 0.5, 0.4356], ["N", 0.6667, 0.8333, 0.4356], ["N", 0.5, 0.0, 0.4356], ["N", 0.6667, 0.3333, 0.4356], ["N", 0.8333, 0.6667, 0.4356], ["N", 0.8333, 0.1667, 0.4356], ["Ga", 0.0, 0.5, 0.3922], ["Ga", 0.1667, 0.8333, 0.3922], ["Ga", 0.0, 0.0, 0.3922], ["Ga", 0.1667, 0.3333, 0.3922], ["Ga", 0.3333, 0.6667, 0.3922], ["Ga", 0.3333, 0.1667, 0.3922], ["Ga", 0.5, 0.5, 0.3922], ["Ga", 0.6667, 0.8333, 0.3922], ["Ga", 0.5, 0.0, 0.3922], ["Ga", 0.6667, 0.3333, 0.3922], ["Ga", 0.8333, 0.6667, 0.3922], ["Ga", 0.8333, 0.1667, 0.3922], ["N", 0.1667, 0.6667, 0.378], ["N", 0.3333, 1.0, 0.378], ["N", 0.1667, 0.1667, 0.378], ["N", 0.3333, 0.5, 0.378], ["N", 0.5, 0.8333, 0.378], ["N", 0.5, 0.3333, 0.378], ["N", 0.6667, 0.6667, 0.378], ["N", 0.8333, 1.0, 0.378], ["N", 0.6667, 0.1667, 0.378], ["N", 0.8333, 0.5, 0.378], ["N", 0.0, 0.8333, 0.378], ["N", 1.0, 0.3333, 0.378], ["H", 0.3333, 1.0, 0.3553], ["H", 0.1667, 0.1667, 0.3553], ["H", 0.3333, 0.5, 0.3553], ["H", 0.5, 0.8333, 0.3553], ["H", 0.6667, 0.6667, 0.3553], ["H", 0.6667, 0.1667, 0.3553], ["H", 0.8333, 0.5, 0.3553], ["H", 0.0, 0.8333, 0.3553], ["H", 1.0, 0.3333, 0.3553], ["Ga", 0.999, 0.499, 0.9989], ["Ga", 0.1699, 0.8356, 0.9997], ["Ga", 0.9946, 0.0004, 0.0005], ["Ga", 0.166, 0.3362, 0.0001], ["Ga", 0.3328, 0.6713, 0.9994], ["Ga", 0.334, 0.1689, 0.003], ["Ga", 0.5, 0.4987, 0.9987], ["Ga", 0.6659, 0.8329, 0.0023], ["Ga", 0.5012, 0.0022, 0.0014], ["Ga", 0.6647, 0.3327, 0.9996], ["Ga", 0.8307, 0.6635, 0.0003], ["Ga", 0.8312, 0.1663, 0.9998], ["N", 0.1653, 0.6677, 0.0144], ["N", 0.332, 0.0011, 0.0151], ["N", 0.1632, 0.1659, 0.0141], ["N", 0.3361, 0.5048, 0.0131], ["N", 0.5, 0.8333, 0.0149], ["N", 0.5005, 0.3362, 0.0155], ["N", 0.6644, 0.6644, 0.0142], ["N", 0.8319, 0.0005, 0.0156], ["N", 0.667, 0.1685, 0.0143], ["N", 0.8321, 0.4977, 0.014], ["N", 0.001, 0.8351, 0.0128], ["N", 0.9976, 0.3327, 0.014], ["Ga", 0.1663, 0.6665, 0.0573], ["Ga", 0.3329, 0.9997, 0.058], ["Ga", 0.1657, 0.1666, 0.0576], ["Ga", 0.3345, 0.5012, 0.0569], ["Ga", 0.4996, 0.8329, 0.0578], ["Ga", 0.501, 0.3346, 0.058], ["Ga", 0.6659, 0.6656, 0.0575], ["Ga", 0.8334, 0.0006, 0.0582], ["Ga", 0.6671, 0.1674, 0.0575], ["Ga", 0.8333, 0.4992, 0.0572], ["Ga", 0.0006, 0.8337, 0.057], ["Ga", 0.9994, 0.3334, 0.0572], ["N", 0.0, 0.5, 0.0719], ["N", 0.1667, 0.8333, 0.0719], ["N", 0.0, 0.0, 0.0719], ["N", 0.1667, 0.3333, 0.0719], ["N", 0.3333, 0.6667, 0.0719], ["N", 0.3333, 0.1667, 0.0719], ["N", 0.5, 0.5, 0.0719], ["N", 0.6667, 0.8333, 0.0719], ["N", 0.5, 0.0, 0.0719], ["N", 0.6667, 0.3333, 0.0719], ["N", 0.8333, 0.6667, 0.0719], ["N", 0.8333, 0.1667, 0.0719], ["Ga", 0.0, 0.5, 0.1153], ["Ga", 0.1667, 0.8333, 0.1153], ["Ga", 0.0, 0.0, 0.1153], ["Ga", 0.1667, 0.3333, 0.1153], ["Ga", 0.3333, 0.6667, 0.1153], ["Ga", 0.3333, 0.1667, 0.1153], ["Ga", 0.5, 0.5, 0.1153], ["Ga", 0.6667, 0.8333, 0.1153], ["Ga", 0.5, 0.0, 0.1153], ["Ga", 0.6667, 0.3333, 0.1153], ["Ga", 0.8333, 0.6667, 0.1153], ["Ga", 0.8333, 0.1667, 0.1153], ["N", 0.1667, 0.6667, 0.1295], ["N", 0.3333, 1.0, 0.1295], ["N", 0.1667, 0.1667, 0.1295], ["N", 0.3333, 0.5, 0.1295], ["N", 0.5, 0.8333, 0.1295], ["N", 0.5, 0.3333, 0.1295], ["N", 0.6667, 0.6667, 0.1295], ["N", 0.8333, 1.0, 0.1295], ["N", 0.6667, 0.1667, 0.1295], ["N", 0.8333, 0.5, 0.1295], ["N", 0.0, 0.8333, 0.1295], ["N", 1.0, 0.3333, 0.1295], ["Ga", 0.1667, 0.6667, 0.1729], ["Ga", 0.3333, 1.0, 0.1729], ["Ga", 0.1667, 0.1667, 0.1729], ["Ga", 0.3333, 0.5, 0.1729], ["Ga", 0.5, 0.8333, 0.1729], ["Ga", 0.5, 0.3333, 0.1729], ["Ga", 0.6667, 0.6667, 0.1729], ["Ga", 0.8333, 1.0, 0.1729], ["Ga", 0.6667, 0.1667, 0.1729], ["Ga", 0.8333, 0.5, 0.1729], ["Ga", 0.0, 0.8333, 0.1729], ["Ga", 1.0, 0.3333, 0.1729], ["N", 0.0, 0.5, 0.1872], ["N", 0.1667, 0.8333, 0.1872], ["N", 0.0, 0.0, 0.1872], ["N", 0.1667, 0.3333, 0.1872], ["N", 0.3333, 0.6667, 0.1872], ["N", 0.3333, 0.1667, 0.1872], ["N", 0.5, 0.5, 0.1872], ["N", 0.6667, 0.8333, 0.1872], ["N", 0.5, 0.0, 0.1872], ["N", 0.6667, 0.3333, 0.1872], ["N", 0.8333, 0.6667, 0.1872], ["N", 0.8333, 0.1667, 0.1872], ["Ga", 0.0, 0.5, 0.2306], ["Ga", 0.1667, 0.8333, 0.2306], ["Ga", 0.0, 0.0, 0.2306], ["Ga", 0.1667, 0.3333, 0.2306], ["Ga", 0.3333, 0.6667, 0.2306], ["Ga", 0.3333, 0.1667, 0.2306], ["Ga", 0.5, 0.5, 0.2306], ["Ga", 0.6667, 0.8333, 0.2306], ["Ga", 0.5, 0.0, 0.2306], ["Ga", 0.6667, 0.3333, 0.2306], ["Ga", 0.8333, 0.6667, 0.2306], ["Ga", 0.8333, 0.1667, 0.2306], ["N", 0.1667, 0.6667, 0.2448], ["N", 0.3333, 1.0, 0.2448], ["N", 0.1667, 0.1667, 0.2448], ["N", 0.3333, 0.5, 0.2448], ["N", 0.5, 0.8333, 0.2448], ["N", 0.5, 0.3333, 0.2448], ["N", 0.6667, 0.6667, 0.2448], ["N", 0.8333, 1.0, 0.2448], ["N", 0.6667, 0.1667, 0.2448], ["N", 0.8333, 0.5, 0.2448], ["N", 0.0, 0.8333, 0.2448], ["N", 1.0, 0.3333, 0.2448], ["H", 0.3333, 1.0, 0.2674], ["H", 0.1667, 0.1667, 0.2674], ["H", 0.3333, 0.5, 0.2674], ["H", 0.5, 0.8333, 0.2674], ["H", 0.6667, 0.6667, 0.2674], ["H", 0.6667, 0.1667, 0.2674], ["H", 0.8333, 0.5, 0.2674], ["H", 0.0, 0.8333, 0.2674], ["H", 1.0, 0.3333, 0.2674], ["O", 0.856, 0.6539, 0.667], ["O", 0.4741, 0.979, 0.9621], ["Lu", 0.994, 0.3475, 0.6849], ["Lu", 0.3529, 0.3825, 0.7501], ["Lu", 0.1418, 0.04, 0.6945], ["O", 0.839, 0.1186, 0.7833], ["Lu", 0.4007, 0.3536, 0.8217], ["O", 0.8112, 0.1293, 0.9597], ["Lu", 0.525, 0.6945, 0.8173], ["Lu", 0.1658, 0.172, 0.9352], ["Lu", 0.8616, 0.9625, 0.812], ["Lu", 0.8218, 0.9896, 0.6832], ["O", 0.1077, 0.6267, 0.9011], ["O", 0.3749, 0.5312, 0.7151], ["O", 0.4538, 0.2888, 0.9125], ["O", 0.7291, 0.3668, 0.7801], ["O", 0.7074, 0.6963, 0.721], ["Lu", 0.9109, 0.8244, 0.7442], ["O", 0.9495, 0.0089, 0.7189], ["O", 0.1628, 0.2561, 0.8192], ["O", 0.0099, 0.5089, 0.9586], ["O", 0.6133, 0.5336, 0.8171], ["O", 0.2065, 0.2321, 0.7187], ["O", 0.284, 0.9244, 0.8591], ["Lu", 0.7111, 0.6941, 0.9287], ["O", 0.1233, 0.0443, 0.8978], ["O", 0.1296, 0.3885, 0.7621], ["O", 0.8667, 0.1152, 0.8453], ["O", 0.9982, 0.9994, 0.6608], ["O", 0.1996, 0.8238, 0.6631], ["O", 0.697, 0.844, 0.9614], ["O", 0.6272, 0.3152, 0.9596], ["O", 0.8501, 0.2361, 0.7234], ["O", 0.9716, 0.4316, 0.806], ["Lu", 0.0535, 0.6695, 0.8074], ["O", 0.3275, 0.2548, 0.8625], ["O", 0.1009, 0.8611, 0.7209], ["Lu", 0.1668, 0.4929, 0.9297], ["O", 0.6575, 0.3154, 0.6699], ["O", 0.5487, 0.3994, 0.7378], ["O", 0.8313, 0.6592, 0.9601], ["O", 0.4129, 0.8096, 0.7696], ["O", 0.3693, 0.5135, 0.844], ["O", 0.9949, 0.5036, 0.6605], ["Lu", 0.2765, 0.8792, 0.7488], ["O", 0.3623, 0.6998, 0.6612], ["Lu", 0.0733, 0.8596, 0.8738], ["Lu", 0.6332, 0.1354, 0.6978], ["O", 0.1916, 0.8366, 0.957], ["O", 0.499, 0.839, 0.8469], ["Lu", 0.2701, 0.605, 0.7452], ["O", 0.9714, 0.0162, 0.9581], ["O", 0.016, 0.0059, 0.7757], ["O", 0.3131, 0.1758, 0.6649], ["O", 0.5868, 0.0738, 0.794], ["O", 0.6098, 0.5704, 0.8915], ["O", 0.6854, 0.8219, 0.7832], ["Lu", 0.3257, 0.3654, 0.6823], ["O", 0.7231, 0.8127, 0.8454], ["O", 0.8145, 0.1599, 0.6631], ["Lu", 0.6854, 0.98, 0.8713], ["O", 0.7856, 0.9605, 0.9119], ["Lu", 0.9366, 0.4359, 0.754], ["Lu", 0.001, 0.1702, 0.7516], ["O", 0.856, 0.5469, 0.726], ["Lu", 0.5222, 0.207, 0.7723], ["Lu", 0.5493, 0.7127, 0.6964], ["Lu", 0.182, 0.457, 0.8108], ["Lu", 0.7534, 0.6447, 0.8565], ["Lu", 0.0282, 0.6559, 0.6948], ["O", 0.6736, 0.8198, 0.6597], ["O", 0.9528, 0.6841, 0.8451], ["Lu", 0.0005, 0.6688, 0.9345], ["O", 0.3506, 0.602, 0.9037], ["O", 0.6257, 0.1354, 0.8588], ["Lu", 0.092, 0.1701, 0.8648], ["O", 0.4854, 0.0748, 0.7347], ["O", 0.0352, 0.9758, 0.8399], ["Si", 0.4956, 0.3231, 0.947], ["O", 0.1726, 0.3441, 0.9603], ["O", 0.5265, 0.52, 0.6656], ["O", 0.4251, 0.1563, 0.8224], ["O", 0.639, 0.9359, 0.7121], ["Lu", 0.6883, 0.5063, 0.6967], ["O", 0.2221, 0.8982, 0.7928], ["O", 0.3239, 0.6968, 0.9583], ["Lu", 0.3918, 0.4483, 0.8886], ["Lu", 0.1876, 0.0604, 0.8057], ["Si", 0.8151, 0.9962, 0.9469], ["Lu", 0.4333, 0.136, 0.8729], ["Lu", 0.2997, 0.7224, 0.8756], ["O", 0.3405, 0.2306, 0.7784], ["Lu", 0.4024, 0.9279, 0.8194], ["O", 0.5171, 0.4805, 0.9565], ["O", 0.0853, 0.5109, 0.7147], ["O", 0.4759, 0.9768, 0.665], ["Si", 0.3416, 0.8244, 0.6751], ["O", 0.8951, 0.7018, 0.7816], ["O", 0.3812, 0.5327, 0.7837], ["Lu", 0.7798, 0.2255, 0.8175], ["O", 0.152, 0.3376, 0.6604], ["O", 0.3744, 0.8798, 0.9108], ["O", 0.1569, 0.3144, 0.9021], ["O", 0.345, 0.2009, 0.9623], ["Lu", 0.629, 0.9571, 0.7609], ["O", 0.3185, 0.7854, 0.7098], ["O", 0.1188, 0.6536, 0.7616], ["Lu", 0.6988, 0.5413, 0.7731], ["O", 0.8891, 0.7323, 0.9019], ["O", 0.2353, 0.6708, 0.8265], ["Si", 0.3473, 0.8501, 0.9456]]}, "definitions": "The barrier for holes is the channel's valence edge less the insulator's, and that for electrons is the insulator's conduction edge less the channel's. By our own rule, the glass's valence edge passes over one filled level for every 20 anions, which in oxides usually puts it 0.2 to 0.7 eV under the highest, and with nitrogen can put it further. Its conduction edge passes over up to as many empty levels that are spread over fewer than ten atoms.", "run_times": ["r²SCAN and HSE06 on the channel's crystal (4 atoms): 11 s on 16 vCPUs (Intel Xeon).", "melt, quench and vibrations of the glass with PET-MAD, 6 runs (102 atoms): 2,100 to 2,197 s each on 4 vCPUs (AMD EPYC).", "r²SCAN relaxation of the glass in the DFT code, 6 runs (102 atoms): 210 to 1,377 s each on 16 vCPUs (AMD EPYC, Intel Xeon).", "levels of the glass in the DFT code, once with HSE06 and twice with dielectric-dependent PBE0, 6 runs (102 atoms): 785 to 1,165 s each on 16 vCPUs (AMD EPYC, Intel Xeon).", "melt and quench of the insulator on the channel with PET-MAD, 10 runs (279 atoms): 809 to 3,056 s each on 16 vCPUs (AMD EPYC, Intel Xeon).", "r²SCAN relaxation of the stack in the DFT code, 10 runs (369 atoms): 458 to 1,042 s each on 16 vCPUs (Intel Xeon)."]}